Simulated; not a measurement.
{"formula": "CaAl4O7", "space_group": "C2/c", "property": "point defect", "of": {"defect": "O vacancy", "site": ["O", "4e", 0, 0.4681, 0.25]}, "method": {"name": "r²SCAN supercell at one k-point, searched from several starting structures in PBEsol, corrected for its size, and set against HSE06's band edges", "program": "VASP 6.6.1, with our DFT code for the band edges and the permittivity, and pydefect 0.10.1 for the correction", "known_error": "Seven anion vacancies' levels were 0.6 eV from measured ones on average; formation energies were 0.5 eV off for Schottky and Frenkel pairs, nearly all in halides, and a like calculation of neutral oxygen vacancies was 0.8 eV off."}, "notes": ["The remaining notes are on the crystal's structure and ground state.", "The gap in r²SCAN is typically 20 to 30% too narrow, by our tests."], "caution": "Some of these results are doubtful; see the notes after them.", "structure": {"cell": {"a": 12.855, "b": 8.876, "c": 5.449, "beta": 106.51}, "sites": [["Ca", "4e", 0, 0.1937, 0.25], ["Al", "8f", 0.1204, 0.4405, 0.7442], ["Al", "8f", 0.1632, 0.0861, 0.8038], ["O", "4e", 0, 0.4681, 0.25], ["O", "8f", 0.1152, 0.0532, 0.0689], ["O", "8f", 0.1185, 0.2549, 0.6489], ["O", "8f", 0.1929, 0.4436, 0.0808]], "relaxed_in": "r²SCAN", "starting_structure": "a measured one from the Crystallography Open Database"}, "values": {"host_band_gap_eV": 5.83, "stable_charges": [2, 0], "further_charges_may_be_stable": true, "transition_levels": [{"charges": "+2/0", "above_valence_band_eV": 3.3, "below_conduction_band_eV": 2.53}], "formation_energy_with_fermi_level_at_valence_band_top_eV": {"+2": -5.54, "+1": -1.87, "0": 1.06}, "formation_energy_with_fermi_level_in_mid_gap_eV": 0.29, "growth_for_these_energies": {"favours_the_defect": "most", "chemical_potentials_from_elements_at_0_K_eV": {"O": -5.51}, "in_equilibrium_with": ["elemental Al", "solid CaAl₂O₄ from the Materials Project"]}, "opposite_growth": {"chemical_potentials_from_elements_at_0_K_eV": {"O": -1.1}, "in_equilibrium_with": ["O₂ gas at 1000 K and 1 bar"], "adds_to_formation_energy_eV": 4.41}, "capture_of_a_carrier": {"charge_before": 0, "captures": "hole", "zero_phonon_line_eV": 2.94, "relaxation_energy_eV": 1.57, "mean_phonon_energy_meV": 64, "huang_rhys_factor": 24.5, "classical_barrier_to_nonradiative_capture_eV": 0.3, "emission_peak_if_radiative_eV": 1.37, "emission_width_at_300_K_eV": 0.81}}, "ground_state": {"method": "r²SCAN", "program": "our DFT code", "energy_above_hull_meV_per_atom": 3, "magnetic_order": "none"}, "notes_on_the_results": {"notes": ["Charges from +2 to 0 were calculated, in a supercell of 96 atoms whose images lie 10.4 Å apart. There, at one mean-value k-point, away from Γ, VASP relaxed ten defect structures with PBEsol, and then, with r²SCAN, the best at each charge that the defect held. A relaxation stops, often at its first step in the second functional, once it is predicted to gain under 4 meV more in the first or 8 meV in the second, and that gain is counted. One that runs out of steps may have up to 50 meV left. The size correction (after Kumagai and Oba) uses a static permittivity of 6.2 to 13.5 by axis. Of three sites it is on the one that is lowest at a charge of +2, by 0.89 and 1.45 eV in PBEsol. Its other charges were started only there, and on another site its levels may differ. Of the four sites that O has, only three were calculated.", "Aligned by the mean electrostatic potential, HSE06's valence-band top lies 0.83 eV below r²SCAN's, and its conduction-band bottom 0.22 eV above r²SCAN's, whose gap is 4.78 eV with the supercell's settings. Unless it is said below, a deep level stays put while those edges move, so its depth changes by that edge's shift.", "The level (+2/0) takes more than one electron at once (negative U), and there the charge +1 lies 0.36 eV higher.", "At a charge of +2, one Al atom nearby moves 1.0 Å away from the site, and then has 4 O at 1.69 to 1.90 Å, while one other Al atom moves 1.0 Å away from the site. At a charge of 0, its 2 nearest Al (at first 1.76 Å away) move about 0.15 Å inwards.", "These energies put the crystal 3 meV per atom above its competing phases of other formulas, which is within the functional's error, so it is taken as level with them, which narrows the chemical potentials' range or fixes them.", "At a charge of 0 the defect can capture a hole from the valence-band top, which frees 2.94 eV. The atoms then move, by 4.3 amu^½ Å in mass-weighted distance, and give 1.57 eV to phonons, so the emission peaks at 1.37 eV. Of that relaxation, 0.43 eV is the correction for the cell's size, mostly for the ions' polarisation beyond it. The motion and its forces are only those within the cell. By the forces that set off that motion, the phonons' mean energy is 64 meV, and so the Huang–Rhys factor is 25. That makes the band 0.74 eV wide at half its height in the cold, and 0.81 eV at 300 K. The two states' parabolas cross 0.30 eV up, which is the classical barrier to capture without light. Any error in HSE06's gap passes into these energies. This capture is at the level (+1/0), 2.94 eV above the valence-band top and 2.89 eV below the conduction-band bottom. That isn't among the levels above, since the state at a charge of +1 misses being stable by 0.36 eV where it comes nearest. In that state, with one unpaired electron and 76% of the atoms' spin on two Al and four O, its 2 nearest Al (at first 1.76 Å away) move about 0.05 Å outwards. Stiff modes rule the phonons' mean energy, so the Huang–Rhys factor is a lower bound. The hole is taken from its band's edge, though by this method it first traps itself in this crystal, by 0.94 eV, which would lower the zero-phonon line by as much. In our tests in GaN, this method's emission peaks were 0.15 to 0.9 eV too low.", "No run was made at a negative charge, since the search stops where PBEsol shows no level of the defect's own for more electrons, so such a state isn't ruled out.", "O₂ is taken as no richer than at 1000 K and 1 bar, and all else is at 0 K. With the Fermi level less than 2.77 eV above the valence-band top its energy is below zero, so it would form until it had pushed the Fermi level back.", "Only the nearest neighbours are listed, so longer bonds may be left out. HSE06 often makes so wide a gap too narrow, by a few tenths of an eV or, in the widest, by over 2 eV, so levels may lie further from one edge or both than is given, and one just inside the true gap may be missed. The edges' error also passes into the formation energies of charged states, and of those with a shallow or localised carrier."]}, "run_times": {"this_property": ["Our DFT code, r²SCAN single point (24 atoms, 36 k-points): 13 s on 4 vCPUs (AMD EPYC).", "Our DFT code, HSE06 single point (24 atoms, 30 k-points): 58 s on 16 vCPUs (AMD EPYC).", "Our DFT code, r²SCAN single point with band energies (24 atoms, 60 k-points, bands at 4 k-points): 16 s on 4 vCPUs (AMD EPYC).", "Our DFT code, r²SCAN DFPT Γ-point phonons, permittivity and Born charges with their ground state (24 atoms, 36 k-points, further k-points of its own for the field's response): 36 s on 16 vCPUs (AMD EPYC).", "pydefect, finite-size charge corrections, 10 runs: 2 to 4 s each on 4 vCPUs, summing to 28 s.", "Its runs, timed or not, include those on the perfect crystal, and any on an element, but not those behind its hull of competing phases."]}}